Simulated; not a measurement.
{"formula": "CaMo2O4", "space_group": "Fd-3m", "property": "surface energy and band edges", "of": {"face": "(1 0 0)", "termination": "half a plane of Mo, with 2 O at 0.19 Å beneath it as cut"}, "method": {"name": "r²SCAN+U (U = 2.7 eV on Mo) on a slab", "program": "dft", "known_error": "Magnets with a gap are untested, and on ten faces of other crystals ionisation energies were on average 0.8 eV too low in r²SCAN and 0.4 eV off in HSE06, and up to 1.7 and 1.1 too low. No slab in those tests had a U."}, "notes": ["The slab was started in the crystal's magnetic order, and no other was tried at the face.", "The band edges are the crystal's own, and leave out the face's states in the gap.", "The moments are sizes, for each element's outermost atoms, however deep those lie. Each is within a sphere whose radius is about 0.4 of its atom's shortest bond, so a change in that bond at the face changes the value by that alone.", "The cut leaves half of one plane on each side, and a face that ends in a whole plane can have very different values.", "The cut breaks 14.7 Mo–O (2.15 to 2.16 Å) and 9.8 Ca–O (2.23 Å) bonds per nm², for the two new faces together.", "With a U, the d or f electrons at a face may have several states, and no other was sought.", "The slab is bare and stoichiometric. A learned potential (PET-OMat) chose its cut and starting positions, from which r²SCAN+U relaxed it, with its middle held. A reconstruction may have been missed.", "The remaining notes are on the crystal's structure and ground state.", "The gap in r²SCAN+U may be too narrow, but a U on Mo or W can also open a gap in a crystal that is really a metal.", "r²SCAN+U can choose the wrong magnetic order, or give one to a crystal that really has none."], "caution": "Some of these results are doubtful; see the notes after them.", "values": {"surface_energy_J_per_m2": 2.2, "ionisation_energy_eV": 4.11, "electron_affinity_eV": 1.08, "gap_at_face_eV": 1.28, "filled_surface_states_above_valence_top_eV": 0.31, "empty_surface_states_below_conduction_bottom_eV": 1.44, "tensile_surface_stress_averaged_over_directions_N_per_m": 1.1, "outer_atoms_move_out_from_slab_middle_A": {"Mo": -0.45}, "moment_within_spheres_of_topmost_atoms_μB": {"Mo": 1.23}, "their_moment_within_spheres_in_the_crystal_μB": {"Mo": 1.77}}, "structure": {"origin_choice": 2, "cell": {"a": 9.142}, "sites": [["Ca", "8a", 0.125, 0.125, 0.125], ["Mo", "16d", 0.5, 0.5, 0.5], ["O", "32e", 0.2656, 0.2656, 0.2656]], "relaxed_in": "r²SCAN+U (U = 2.7 eV on Mo)", "starting_structure": "a calculated one from the Materials Project", "slab": {"atoms": 84, "thickness_A": 28.0, "surface_cell": {"a": 6.39, "b": 6.39, "gamma": 90.0}}}, "ground_state": {"method": "r²SCAN+U", "program": "dft", "energy_above_hull_meV_per_atom": 34, "magnetic_order": "antiferromagnetic"}, "notes_on_the_results": {"notes": ["Relaxing forms new Ca–O bonds of 2.35 Å in place of severed ones.", "It moves O atoms by up to 1.2 Å, so the values are of a face that has rearranged, and may no longer end as it was cut.", "A calculation of the band edges in HSE06 failed, since the slab's spins changed in one of its runs.", "Another cut of this face, which the learned potential puts about as low or lower, wasn't calculated to the end or failed a check.", "The remaining notes are on the crystal's structure and ground state.", "The crystal lies 34 meV per atom above another structure of this formula, one from the Materials Project in space group Pnma.", "In its magnetic order, a distortion strains the crystal by up to 2.2% and shifts atoms by up to 0.06 Å, which is averaged out in the structure that is given.", "A U works against bonds between atoms of Mo or W, and favours moments in their place. In this crystal, atoms of Mo or W have moments, and their polyhedra share edges or faces. Not all such neighbours really bond. But if these do, their moments, their couplings and the gap may be false, and a form with shorter bonds may be more stable. An oxide may also seem much more stable than it is: of 36 with such moments, the U lowered the energy above the hull in 28, and by over 100 meV per atom in 11."]}, "run_times": {"this_property": ["The learned potential PET-OMat, first guess at the structure, which DFT may not use (28 atoms): 10 s on 4 vCPUs (Intel Xeon).", "The learned potential PET-OMat, screening and relaxations of candidate slabs, 5 runs: from 9 s (at most 96 atoms) to 5.3 min (at most 200 atoms, 2 faces) on 16 vCPUs, summing to 14 min.", "r²SCAN+U single point, 15 runs (spin-polarised): from 30 s (56 atoms, 4 k-points, cell with vacuum) to 7.7 min (168 atoms, 4 k-points, cell with vacuum) on 16 vCPUs (AMD EPYC), summing to 47 min.", "r²SCAN+U single point, 2 runs (28 atoms, spin-polarised): 42 s (48 k-points) and 63 s (40 k-points) on 4 vCPUs.", "r²SCAN+U single point, 5 runs (spin-polarised, cell with vacuum): from 6.0 min (84 atoms, 45 k-points) to 30 min (84 atoms, 81 k-points) on 32 vCPUs, summing to 75 min.", "r²SCAN+U single point (56 atoms, 45 k-points, spin-polarised, cell with vacuum): 14 s on one H100 GPU.", "r²SCAN+U relaxation in a fixed cell, 7 runs (spin-polarised, cell with vacuum): from 2.0 min (56 atoms, 9 k-points, 7 steps) to 23 min (112 atoms, 4 k-points, 21 steps) on 16 vCPUs (AMD EPYC), summing to 71 min.", "r²SCAN+U single point with band energies (84 atoms, 45 k-points, bands at 17 k-points, spin-polarised, cell with vacuum): 9.6 min on 32 vCPUs (AMD EPYC).", "r²SCAN+U single point with band energies, 2 runs (28 atoms, bands at 1 k-point, spin-polarised): 31 s (18 k-points) and 37 s (32 k-points) on 4 vCPUs (AMD EPYC).", "r²SCAN+U single point with band energies, 2 runs (spin-polarised, cell with vacuum): 6.0 min (84 atoms, 16 k-points, bands at 20 k-points) and 15 min (168 atoms, 4 k-points, bands at 14 k-points) on 16 vCPUs (AMD EPYC).", "HSE06 single point with band energies (28 atoms, 18 k-points, bands at 4 k-points, spin-polarised): 61 s on 16 vCPUs (AMD EPYC).", "PBEsol+U single point (28 atoms, 8 k-points, spin-polarised): 13 s on 4 vCPUs (Intel Xeon Platinum 8488C).", "HSE06 single point, 2 runs (spin-polarised): 77 s (28 atoms, 18 k-points) and 48 min (56 atoms, 4 k-points, cell with vacuum) on 16 vCPUs (AMD EPYC).", "HSE06 single point, 2 runs (spin-polarised, cell with vacuum): 84 min (56 atoms, 8 k-points) and 1.8 h (112 atoms, 2 k-points) on 32 vCPUs.", "Together these used 203 vCPU-hours and 14 s of an H100.", "These runs were for 6 cuts of its faces together."]}}